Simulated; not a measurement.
{"what": "The passage of one Ti atom through monolayer 1H-MoSe₂ with no defect.", "series": ["Metals through monolayer 1H-MoSe₂ with no defect (the metal changes)", "Ti through openings in monolayer 1H-MoSe₂ (the opening changes)", "Ti through sheets with no defect (the sheet changes)"], "method": "Plane-wave PAW DFT in our DFT code, with a smooth cutoff about 450 eV, Gaussian smearing of 0.01 eV, a dipole correction and a search for lower electronic states at each minimum and top. Structures, and every value that names no other method, are from r²SCAN+rVV10 on Γ alone, at its own lattice constant. The values of HSE06+rVV10, rev-vdW-DF2, RPBE are single points at those structures, and not their own minima or saddles. HSE06's rVV10 has our DFT code's own fitted damping. RPBE has no dispersion. Each value under energies includes the change that r²SCAN+rVV10 gave on a Γ-centred 3×3 k-mesh. The periodic cell is neutral, with one guest, and the sheet free-standing, with no substrate, metal film or field. Energies are static, with no zero-point or thermal terms, and with collinear spin and no spin–orbit coupling.", "search": "The learned potential PET-MAD-S 1.6 proposed the structures: it dropped the atom on up to ten spots of each face (or of one, where they're alike) and put it at 16 random places in the sheet, all within 2.5 Å of the cell's middle, and relaxed 10 ways through, of which 3 had their minima relaxed in DFT. The minima and tops given here were then relaxed in r²SCAN+rVV10, with every atom free and the cell fixed, the tops by a climbing elastic band. The atom was also dropped on any of the usual sites that those lacked in r²SCAN+rVV10 itself. The path is the lowest over all those hops, which may be joined through copies by symmetry. Hops that looked far lower than the highest weren't climbed. No path was tried on which the atom stays behind in place of one of the sheet's, so a lower route may exist. Bands were split at their relaxed dips, which then count as stops. The landings and the path were chosen on the coarser k-mesh. In choosing the deepest minimum, one more within 0.15 eV of the lowest was also compared on the finer one.", "lab_check": "The barriers are unchecked, as we found no measured one for a metal's passage through a known opening. Against related measurements, mostly on supported sheets or bulk crystals, r²SCAN+rVV10 missed two of our marks. Taking a top under the free atom's energy plus 0.3 eV as passable, it gave 4 of 5 reported outcomes (3 of them inferred with DFT's help), but not the only one that was blocked, Au at bilayer silica. For K on graphene it gave a binding 46% (0.46 eV) stronger, and a height just over 7% lower, than those on graphite, against marks of 25% and 7%. It met our marks on 6 bond lengths in graphene's holes (1.2% off on average; 4 are EXAFS fits of N-doped carbon powders) and on adatoms' sites and magnetism (5 of 6 right, but not Co's site).", "known_errors": "The search can miss a lower path or minimum. A second one, with other random starts and twice the effort, moved 5 of 58 random cases' barriers by over 0.1 eV: one down by 0.4 eV (53%), and four up by 8 to 14%. Another learned potential led DFT to a barrier over 0.1 eV lower in 2 of 27 (by 4 to 5%), and to such a deeper minimum in 1 of 28 (by 7% of its binding). Cells about twice as large moved 10 barriers by 0.05 eV on average (1.5% of their mean, but 45% of the smallest), and their binding energies by up to 7%, though the cases that depend most on the k-mesh weren't among them. In 4 cases VASP, on the same structures, differed by up to 0.02 eV in the barrier (at most 8%) and up to 0.13 eV in the binding energy (29% of that one).", "definitions": "A minimum counts if the guest has pulled none of the sheet's atoms from its place, or else only where no other was found. A landing is the lowest such one that an atom dropped from that side relaxed into, which can lie within the sheet, or at which the proposed paths stopped at over 2.2 Å from the middle on that side, if the way from there has the same top. A barrier is the path's top over that landing, so it leaves out the energy to get away again afterwards. The binding energy is the free atom's and the empty sheet's, less that of the deepest minimum that counts, which needn't lie on the path. A height is over the sheet's middle plane, as that lies about the atom. The solid metal is hcp Ti.", "doubts": ["Some of these results are doubtful; see the notes after them."], "empty_sheet": {"cell": "Mo27Se54", "unstrained_lattice_constant_A": 3.304, "faces_are_alike": true, "widest_straight_channel_radius_to_the_nuclei_A": 1.91, "cell_moment_muB": {"r²SCAN+rVV10": 0.0, "HSE06+rVV10": 0.0, "rev-vdW-DF2": 0.0, "RPBE": 0.0}, "highest_filled_and_lowest_empty_level_from_the_upper_vacuum_eV": {"r²SCAN+rVV10": [-5.58, -4.01], "HSE06+rVV10": [-5.81, -3.87]}}, "free_atom_moment_muB": {"r²SCAN+rVV10": 4.0, "HSE06+rVV10": 2.0, "rev-vdW-DF2": 3.47, "RPBE": 3.67}, "outcome": "A trap lies on the path, out of which the atom has to climb about 1.5 eV in r²SCAN+rVV10, more than the barrier from above. The highest hop stays outside the sheet, on one face, so the crossing itself is easier than the barrier. In r²SCAN+rVV10 the cell's moment is 4 μB at the upper landing and 2 at the top, so the barrier assumes that the spin changes freely on the way.", "energies": {"barrier_from_above_eV": {"r²SCAN+rVV10": 0.57, "HSE06+rVV10": 0.71, "rev-vdW-DF2": 0.31, "RPBE": 0.28}, "binding_energy_eV": {"r²SCAN+rVV10": 2.46, "HSE06+rVV10": 2.71, "rev-vdW-DF2": 2.88, "RPBE": 1.9}, "top_over_the_free_atom_eV": {"r²SCAN+rVV10": -1.41, "HSE06+rVV10": -1.15, "rev-vdW-DF2": -1.86, "RPBE": -1.31}, "top_over_the_deepest_minimum_eV": {"r²SCAN+rVV10": 1.05, "HSE06+rVV10": 1.56, "rev-vdW-DF2": 1.02, "RPBE": 0.59}, "deepest_minimum_over_the_solid_metal_eV": {"r²SCAN+rVV10": 2.42}, "top_over_the_solid_metal_eV": {"r²SCAN+rVV10": 3.47}}, "agreement": {"barrier_from_above": "The 4 functionals span 0.43 eV (75% of r²SCAN+rVV10's value), and agree on the sign.", "binding_energy": "The 4 functionals span 0.98 eV (40% of r²SCAN+rVV10's value), and agree on the sign.", "top_over_the_free_atom": "The 4 functionals span 0.71 eV (50% of r²SCAN+rVV10's value), and agree on the sign."}, "landing_from_above": {"height_A": 3.17, "nearest_neighbours_A": {"Se": [2.48, 2.49, 2.54], "Mo": [3.16]}, "guest_hirshfeld_moment_muB": 2.26, "guest_bader_charge_e": 1.03, "largest_move_of_a_sheet_atom_A": 0.15, "cell_moment_muB": {"r²SCAN+rVV10": 4.0, "HSE06+rVV10": 4.0, "rev-vdW-DF2": 4.0, "RPBE": 4.0}, "highest_filled_and_lowest_empty_level_from_the_upper_vacuum_eV": {"r²SCAN+rVV10": [-3.93, -3.65], "HSE06+rVV10": [-4.04, -3.47]}}, "deepest_minimum": {"height_A": -0.0, "nearest_neighbours_A": {"Mo": [2.37, 2.37, 2.37], "Se": [2.54, 2.54, 2.54, 2.54, 2.54, 2.54]}, "guest_hirshfeld_moment_muB": 0.0, "guest_bader_charge_e": 1.3, "largest_move_of_a_sheet_atom_A": 0.46, "cell_moment_muB": {"r²SCAN+rVV10": 0.0, "HSE06+rVV10": 0.0, "rev-vdW-DF2": 0.0, "RPBE": 0.0}, "highest_filled_and_lowest_empty_level_from_the_upper_vacuum_eV": {"r²SCAN+rVV10": [-5.52, -4.03], "HSE06+rVV10": [-5.74, -3.87]}}, "top_of_the_path": {"height_A": 2.33, "nearest_neighbours_A": {"Se": [2.27, 2.48, 2.49], "Mo": [2.61]}, "guest_hirshfeld_moment_muB": 1.01, "guest_bader_charge_e": 1.32, "sheet_bonds_opened": ["Mo–Se from 2.53 to 4.08 Å", "Mo–Se from 2.53 to 3.15 Å"], "largest_move_of_a_sheet_atom_A": 1.42, "cell_moment_muB": {"r²SCAN+rVV10": 2.0, "HSE06+rVV10": 2.0, "rev-vdW-DF2": 2.0, "RPBE": 2.0}, "highest_filled_and_lowest_empty_level_from_the_upper_vacuum_eV": {"r²SCAN+rVV10": [-4.69, -4.17], "HSE06+rVV10": [-4.94, -3.95]}, "energy_of_bending_the_sheet_alone_eV": 4.13}, "lower_minimum_with_an_atom_of_the_sheet_out_of_its_place": {"under_the_deepest_that_counts_eV": 0.44, "height_A": 1.94, "from_the_axis_A": 2.53, "nearest_neighbours_A": {"Se": [2.27, 2.57, 2.57], "Mo": [2.62, 2.62, 3.26]}, "sheet_bonds_opened": ["Mo–Se from 2.53 to 4.16 Å", "Mo–Se from 2.53 to 3.10 Å", "Mo–Se from 2.53 to 4.16 Å"]}, "path": {"about": "From above to below, in r²SCAN+rVV10, without the finer mesh. Energies count from the landing from above, and the images' include the smearing's entropy.", "steps": [{"minimum_eV": 0.0, "height_A": 3.17, "nearest_neighbours_A": {"Se": [2.48, 2.49, 2.54], "Mo": [3.16]}}, {"hop": "a copy of another by symmetry", "top_eV": 0.55, "images_height_A": [3.17, 2.33, 2.19, 2.1, 2.12, 2.08, 1.94], "images_eV": [0.0, 0.55, -0.61, -0.91, -0.84, -0.92, -0.96], "images_cell_moment_muB": [4.0, 2.0, 2.0, 0.0, 0.0, 0.0, 0.0]}, {"minimum_eV": -0.96, "height_A": 1.94, "nearest_neighbours_A": {"Se": [2.27, 2.57, 2.57], "Mo": [2.62, 2.62, 3.25]}}, {"hop": "climbed", "top_eV": 0.45, "images_height_A": [1.94, 1.32, 1.08, 1.09, 1.06], "images_eV": [-0.96, -0.46, 0.21, 0.45, 0.29], "images_cell_moment_muB": [0, 0, 0, 0, 0]}, {"minimum_eV": 0.29, "height_A": 1.07, "nearest_neighbours_A": {"Se": [2.32, 2.45, 2.51, 2.58], "Mo": [2.44, 2.8, 3.1]}}, {"hop": "climbed", "top_eV": 0.36, "images_height_A": [1.07, 0.93, 0.3, 0.0], "images_eV": [0.29, 0.36, -0.21, -0.46], "images_cell_moment_muB": [0.0, 0.0, 0.0, 0.0]}, {"minimum_eV": -0.52, "height_A": -0.0, "nearest_neighbours_A": {"Mo": [2.39, 2.93, 2.93], "Se": [2.4, 2.4, 2.84, 2.84, 2.84, 2.84]}}, {"hop": "a copy of another by symmetry", "top_eV": 0.36, "images_height_A": [-0.0, -0.3, -0.93, -1.07], "images_eV": [-0.46, -0.21, 0.36, 0.29], "images_cell_moment_muB": [0.0, 0.0, 0.0, 0.0]}, {"minimum_eV": 0.29, "height_A": -1.07, "nearest_neighbours_A": {"Se": [2.32, 2.45, 2.51, 2.58], "Mo": [2.44, 2.8, 3.1]}}, {"hop": "a copy of another by symmetry", "top_eV": 0.45, "images_height_A": [-1.06, -1.09, -1.08, -1.32, -1.94], "images_eV": [0.29, 0.45, 0.21, -0.46, -0.96], "images_cell_moment_muB": [0, 0, 0, 0, 0]}, {"minimum_eV": -0.96, "height_A": -1.94, "nearest_neighbours_A": {"Se": [2.27, 2.57, 2.57], "Mo": [2.62, 2.62, 3.25]}}, {"hop": "climbed", "top_eV": 0.55, "images_height_A": [-1.94, -2.08, -2.12, -2.1, -2.19, -2.33, -3.17], "images_eV": [-0.96, -0.92, -0.84, -0.91, -0.61, 0.55, 0.0], "images_cell_moment_muB": [0.0, 0.0, 0.0, 0.0, 2.0, 2.0, 4.0]}, {"minimum_eV": 0.0, "height_A": -3.17, "nearest_neighbours_A": {"Se": [2.48, 2.49, 2.54], "Mo": [3.16]}}], "higher_paths_tops_eV": [0.74, 1.02, 1.02]}, "structures": {"about": "Cartesian positions in Å, from r²SCAN+rVV10, of the guest and of 24 of the sheet's atoms about its way.", "cell": [[14.866, 8.583, 0.0], [-14.866, 8.583, 0.0], [0.0, 0.0, 17.0]], "empty": ["Mo 3.30 1.91 0.00", "Se -3.30 3.81 1.66", "Se -3.30 3.81 -1.66", "Mo 0.00 1.91 0.00", "Se 1.65 0.95 1.66", "Se 1.65 0.95 -1.66", "Mo -1.65 4.77 0.00", "Se 0.00 3.81 1.66", "Se 0.00 3.81 -1.66", "Mo 1.65 4.77 0.00", "Se 3.30 3.81 1.66", "Se 3.30 3.81 -1.66", "Mo 0.00 -3.81 0.00", "Mo -1.65 -0.95 0.00", "Se 0.00 -1.91 1.66", "Se 0.00 -1.91 -1.66", "Mo 1.65 -0.95 0.00", "Se 3.30 -1.91 1.66", "Se 3.30 -1.91 -1.66", "Se -3.30 -1.91 1.66", "Se -3.30 -1.91 -1.66", "Mo -3.30 1.91 0.00", "Se -1.65 0.95 1.66", "Se -1.65 0.95 -1.66"], "landing_from_above": ["Ti -0.07 1.94 3.24", "Mo 3.33 1.95 0.01", "Se -3.32 3.83 1.69", "Se -3.30 3.81 -1.64", "Mo -0.03 1.92 0.08", "Se 1.70 0.93 1.72", "Se 1.62 0.97 -1.59", "Mo -1.67 4.77 0.03", "Se 0.03 3.92 1.74", "Se 0.00 3.80 -1.60", "Mo 1.70 4.78 0.00", "Se 3.34 3.84 1.67", "Se 3.32 3.82 -1.67", "Mo 0.00 -3.82 -0.01", "Mo -1.64 -1.00 0.00", "Se -0.01 -1.94 1.68", "Se 0.01 -1.91 -1.66", "Mo 1.63 -0.99 0.02", "Se 3.31 -1.93 1.66", "Se 3.29 -1.90 -1.65", "Se -3.32 -1.94 1.65", "Se -3.30 -1.91 -1.67", "Mo -3.32 1.92 0.03", "Se -1.74 0.87 1.74", "Se -1.64 0.96 -1.60"], "deepest_minimum": ["Ti -1.65 2.86 0.00", "Mo 3.37 1.85 0.00", "Se -3.33 3.83 1.63", "Se -3.33 3.83 -1.63", "Mo 0.40 1.68 0.00", "Se 1.84 0.84 1.78", "Se 1.84 0.84 -1.78", "Mo -1.65 5.23 0.00", "Se 0.03 3.83 1.63", "Se 0.03 3.83 -1.63", "Mo 1.70 4.79 0.00", "Se 3.32 3.79 1.65", "Se 3.32 3.79 -1.65", "Mo 0.02 -3.80 0.00", "Mo -1.65 -1.00 0.00", "Se 0.03 -1.91 1.65", "Se 0.03 -1.91 -1.65", "Mo 1.73 -0.98 0.00", "Se 3.36 -1.95 1.66", "Se 3.36 -1.95 -1.66", "Se -3.33 -1.91 1.65", "Se -3.33 -1.91 -1.65", "Mo -3.70 1.68 0.00", "Se -1.65 0.92 1.63", "Se -1.65 0.92 -1.63"], "top_of_the_path": ["Ti -0.46 1.61 2.47", "Mo 3.35 1.93 -0.06", "Se -3.30 3.86 1.75", "Se -3.29 3.73 -1.55", "Mo 0.14 1.99 -0.04", "Se 1.77 0.92 1.65", "Se 1.69 0.91 -1.70", "Mo -1.66 4.79 0.03", "Se 0.04 3.91 1.66", "Se -0.02 3.87 -1.69", "Mo 1.69 4.79 -0.05", "Se 3.34 3.83 1.60", "Se 3.31 3.82 -1.73", "Mo 0.00 -3.80 0.02", "Mo -1.63 -0.95 0.14", "Se 0.04 -1.91 1.74", "Se -0.05 -1.87 -1.59", "Mo 1.67 -0.98 0.01", "Se 3.35 -1.93 1.64", "Se 3.29 -1.91 -1.68", "Se -3.35 -2.01 1.68", "Se -3.26 -1.87 -1.59", "Mo -3.29 1.90 0.20", "Se -2.46 0.58 2.77", "Se -1.63 0.97 -1.46"]}, "notes_on_the_results": {"doubts": ["The program couldn't confirm that the top is a first-order saddle."]}, "run_times": ["relaxation with r²SCAN+rVV10 in our DFT code (3 atoms): 7 s on 8 vCPUs (AMD EPYC).", "starting structures, relaxed by the learned potential PET-MAD-S 1.6 (81 atoms): 41 s on 4 vCPUs (AMD EPYC).", "r²SCAN+rVV10 relaxations in our DFT code, with searches for lower electronic states, 25 runs (81 to 82 atoms): 138 to 964 s each on 16 vCPUs (AMD EPYC).", "a search for resting places and paths, by the learned potential PET-MAD-S 1.6 (82 atoms): 1,591 s on 8 vCPUs (AMD EPYC).", "r²SCAN+rVV10 climbing elastic band in our DFT code, with a search for lower electronic states at its top, 17 runs (82 atoms): 542 to 5,834 s each on 16 vCPUs (AMD EPYC, Intel Xeon).", "single points in our DFT code, with searches for lower electronic states, by r²SCAN+rVV10, rev-vdW-DF2, RPBE, 6 runs (1 to 82 atoms): 459 to 2,046 s each on 16 vCPUs (AMD EPYC, Intel Xeon 6975P-C).", "HSE06+rVV10 single point in our DFT code, started from r²SCAN+rVV10's, with searches for lower electronic states, 2 runs (82 atoms): 52 to 88 s each on one H200.", "HSE06+rVV10 single point in our DFT code, started from r²SCAN+rVV10's, with searches for lower electronic states, 3 runs (1 to 82 atoms): 15 to 53 s each on one H100.", "single points in our DFT code, with searches for lower electronic states, by r²SCAN+rVV10 (81 atoms): 380 s on 16 vCPUs (Intel Xeon 6975P-C).", "r²SCAN+rVV10 single points of the free atom in our DFT code, from 2 starts of its spin, with searches for lower electronic states (1 atoms): 104 s on 8 vCPUs (AMD EPYC).", "rev-vdW-DF2 single points of the free atom in our DFT code, from 2 starts of its spin, with searches for lower electronic states (1 atoms): 72 s on 8 vCPUs (AMD EPYC).", "RPBE single points of the free atom in our DFT code, from 2 starts of its spin, with searches for lower electronic states (1 atoms): 42 s on 8 vCPUs (AMD EPYC).", "HSE06+rVV10 single points of the free atom in our DFT code, from 2 starts of its spin, with searches for lower electronic states (1 atoms): 213 s on 8 vCPUs (AMD EPYC).", "r²SCAN+rVV10 relaxation of the solid metal in our DFT code (2 atoms): 10 s on 8 vCPUs (AMD EPYC)."]}